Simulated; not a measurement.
{"formula": "HfMo2O8", "space_group": "C2/c", "property": "Raman spectrum", "method": {"name": "harmonic modes at Γ, from force constants, Born charges and Raman tensors by perturbation theory in r²SCAN, with Placzek's formula for a powder's areas at 532 nm and 300 K, off resonance", "program": "The DFT code, with our own scripts for the modes, their symmetries and their areas", "known_error": "In our tests on 40 insulators, half of 110 measured Raman lines were met within 1.4%, and nine in ten within 7%; the line of largest area was the one that is measured strongest in 8 of 10 crystals (whose spectra we took from memory), and no efficiency was set against a measured one."}, "notes": ["Strongest means of largest area. Widths aren't calculated, and a narrow line may stand taller.", "Only a few kinds of bond are examined in naming a mode's motion, so it may also stretch others.", "The values leave out spin–orbit coupling.", "The remaining notes are on the crystal's structure and ground state.", "In a wide-gap oxide of Ti, V, Nb, Ta, Mo or W, the gap in r²SCAN is typically 0 to 15% below the measured edge of absorption, by our tests."], "caution": "Some of these results are doubtful; see the notes after them.", "values": {"lines_allowed_by_symmetry": 33, "strongest_line_cm-1": 1002, "strongest_line_percent_of_area": 21, "strongest_line_efficiency_1e-9_per_cm_per_sr": 450, "total_efficiency_1e-9_per_cm_per_sr": 2200, "lines": [{"frequency_cm-1": 70, "symmetry": "Ag", "area_percent_of_strongest": 6, "kinetic_energy_and_motion": "Mo 51%, O 49%"}, {"frequency_cm-1": 107, "symmetry": "Bg", "area_percent_of_strongest": 1, "kinetic_energy_and_motion": "Mo 42%, Hf 37%, O 21%"}, {"frequency_cm-1": 111, "symmetry": "Ag", "area_percent_of_strongest": 11, "kinetic_energy_and_motion": "Hf 81%"}, {"frequency_cm-1": 125, "symmetry": "Bg", "area_percent_of_strongest": 4, "kinetic_energy_and_motion": "Mo 50%, O 44%"}, {"frequency_cm-1": 138, "symmetry": "Bg", "area_percent_of_strongest": 2, "kinetic_energy_and_motion": "Hf 64%, Mo 23%"}, {"frequency_cm-1": 142, "symmetry": "Bg", "area_percent_of_strongest": 8, "kinetic_energy_and_motion": "Hf 60%, O 34%"}, {"frequency_cm-1": 164, "symmetry": "Ag", "area_percent_of_strongest": 19, "kinetic_energy_and_motion": "O 70%, Mo 29%"}, {"frequency_cm-1": 171, "symmetry": "Bg", "area_percent_of_strongest": 3, "kinetic_energy_and_motion": "O 93%"}, {"frequency_cm-1": 188, "symmetry": "Ag", "area_percent_of_strongest": 26, "kinetic_energy_and_motion": "O 61%, Mo 28%"}, {"frequency_cm-1": 221, "symmetry": "Ag", "area_percent_of_strongest": 3, "kinetic_energy_and_motion": "O 77%, Mo 23%"}, {"frequency_cm-1": 226, "symmetry": "Bg", "area_percent_of_strongest": 16, "kinetic_energy_and_motion": "O 82%"}, {"frequency_cm-1": 248, "symmetry": "Ag", "area_percent_of_strongest": 11, "kinetic_energy_and_motion": "O 72%, Mo 27%"}, {"frequency_cm-1": 261, "symmetry": "Bg", "area_percent_of_strongest": 4, "kinetic_energy_and_motion": "O 51%, Mo 33%, Hf 16%"}, {"frequency_cm-1": 263, "symmetry": "Ag", "area_percent_of_strongest": 16, "kinetic_energy_and_motion": "O 73%, Mo 26%"}, {"frequency_cm-1": 306, "symmetry": "Bg", "area_percent_of_strongest": 2, "kinetic_energy_and_motion": "O 74%, Mo 25%"}, {"frequency_cm-1": 326, "symmetry": "Ag", "area_percent_of_strongest": 5, "kinetic_energy_and_motion": "Mo 54%, O 42%"}, {"frequency_cm-1": 334, "symmetry": "Bg", "area_percent_of_strongest": "<1", "kinetic_energy_and_motion": "O 78%, Mo 19%"}, {"frequency_cm-1": 346, "symmetry": "Bg", "area_percent_of_strongest": 4, "kinetic_energy_and_motion": "O 68%, Mo 30%"}, {"frequency_cm-1": 366, "symmetry": "Ag", "area_percent_of_strongest": 2, "kinetic_energy_and_motion": "O 88%"}, {"frequency_cm-1": 383, "symmetry": "Bg", "area_percent_of_strongest": 20, "kinetic_energy_and_motion": "O 95%"}, {"frequency_cm-1": 403, "symmetry": "Ag", "area_percent_of_strongest": 22, "kinetic_energy_and_motion": "O 97%"}, {"frequency_cm-1": 438, "symmetry": "Ag", "area_percent_of_strongest": 7, "kinetic_energy_and_motion": "O 93%"}, {"frequency_cm-1": 442, "symmetry": "Bg", "area_percent_of_strongest": 9, "kinetic_energy_and_motion": "O 89%"}, {"frequency_cm-1": 579, "symmetry": "Ag", "area_percent_of_strongest": 8, "kinetic_energy_and_motion": "O 99%"}, {"frequency_cm-1": 594, "symmetry": "Bg", "area_percent_of_strongest": 5, "kinetic_energy_and_motion": "O 99%"}, {"frequency_cm-1": 708, "symmetry": "Bg", "area_percent_of_strongest": 5, "kinetic_energy_and_motion": "O 94%; stretches Mo–O"}, {"frequency_cm-1": 720, "symmetry": "Ag", "area_percent_of_strongest": 28, "kinetic_energy_and_motion": "O 97%; stretches Mo–O"}, {"frequency_cm-1": 735, "symmetry": "Ag", "area_percent_of_strongest": 15, "kinetic_energy_and_motion": "O 88%; stretches Mo–O"}, {"frequency_cm-1": 748, "symmetry": "Bg", "area_percent_of_strongest": 8, "kinetic_energy_and_motion": "O 90%; stretches Mo–O"}, {"frequency_cm-1": 834, "symmetry": "Bg", "area_percent_of_strongest": 33, "kinetic_energy_and_motion": "O 88%; stretches Mo–O"}, {"frequency_cm-1": 886, "symmetry": "Ag", "area_percent_of_strongest": 77, "kinetic_energy_and_motion": "O 93%; stretches Mo–O"}, {"frequency_cm-1": 1002, "symmetry": "Ag", "area_percent_of_strongest": 100, "kinetic_energy_and_motion": "O 88%; stretches Mo–O"}, {"frequency_cm-1": 1026, "symmetry": "Bg", "area_percent_of_strongest": 2, "kinetic_energy_and_motion": "O 86%; stretches Mo–O"}], "optical_modes_by_where_symmetry_allows_them": {"Raman": "16Ag + 17Bg", "infrared": "15Au + 15Bu"}, "mean_electronic_permittivity": 4.47}, "structure": {"cell": {"a": 11.453, "b": 7.882, "c": 7.444, "beta": 122.28}, "sites": [["Hf", "4e", 0, 0.0192, 0.25], ["Mo", "8f", 0.2179, 0.278, 0.7577], ["O", "8f", 0.0931, 0.1127, 0.58], ["O", "8f", 0.1333, 0.4629, 0.6639], ["O", "8f", 0.1451, 0.2034, 0.2873], ["O", "8f", 0.1534, 0.1644, 0.9381]], "relaxed_in": "r²SCAN", "starting_structure": "a calculated one from the Materials Project"}, "ground_state": {"method": "r²SCAN", "program": "dft", "energy_above_hull_meV_per_atom": 0, "magnetic_order": "none"}, "notes_on_the_results": {"notes": ["The line at 886 cm⁻¹ is 77% as strong as the strongest, so the calculation's error could make them change places.", "In the vibration at 1002 cm⁻¹, with the largest move of an atom taken as 0.1 Å, the first-order changes of length include 0.00 to +0.12 Å for Mo–O (1.68 to 1.99 Å long, and changing most at 1.68).", "A separate calculation of its harmonic spectrum, by frozen waves, found no imaginary mode at its own wavevectors."]}, "run_times": {"this_property": ["r²SCAN DFPT Γ-point phonons, permittivity and Born charges with their ground state (22 atoms, 36 k-points, further k-points of its own for the field's response): 57 s on 16 vCPUs (AMD EPYC).", "r²SCAN DFPT Raman tensors and χ⁽²⁾ with their ground state (22 atoms, 3×3×3 k-mesh, further k-points of its own for the field's response): 90 s on 16 vCPUs (AMD EPYC).", "Together these used 39 vCPU-minutes."]}}